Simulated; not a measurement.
{"formula": "FeTa2Se4", "space_group": "C2/m", "property": "plasma frequency and Fermi velocity", "method": {"name": "r²SCAN", "program": "The DFT code and BoltzTraP2 26.3.1", "known_error": "In our tests on 28 metals, its plasma frequencies missed the measured ones by 13% in the median and were mostly too high, most of all in the magnets Fe and FeSn, at 1.7 and 2.6 times the measured."}, "notes": ["BoltzTraP2 interpolated the bands from 3080 irreducible k-points. The sums over the Fermi surface are at 300 K, without spin–orbit coupling. The plasma frequency is Drude's, unscreened. All electrons are taken to have one mean free path λ, which isn't calculated. Correlations that make electrons heavier are left out.", "These are the figures of the magnetic order that is given, and can change much with that order.", "The remaining notes are on the crystal's structure and ground state.", "Without a U, r²SCAN can turn an insulating sulfide or selenide with moments into a metal, as r²SCAN did GaV₄S₈ in our tests, though most such metals had no gap in HSE06 either.", "r²SCAN can give a metal moments that are too large, or that the real one lacks, and can choose the wrong order.", "r²SCAN puts the magnetic metals Cr, Fe and Co too low in energy beside many of their compounds, so this crystal's energy above the hull may be too high."], "structure": {"cell": {"a": 13.949, "b": 3.468, "c": 6.311, "beta": 115.84}, "sites": [["Fe", "2a", 0, 0, 0], ["Ta", "4i", 0.2541, 0, 0.3159], ["Se", "4i", 0.1024, 0, 0.4443], ["Se", "4i", 0.3607, 0, 0.0242]], "relaxed_in": "r²SCAN", "starting_structure": "a guess, made by putting other elements into a known structure and scaling its cell"}, "values": {"plasma_frequency_eV": 1.65, "rms_fermi_velocity_1e5_m_per_s": 2.75, "resistivity_times_mean_free_path_1e-16_ohm_m2": 52.4, "lowest_plasma_frequency_eV": 0.91, "highest_plasma_frequency_eV": 2.14, "resistivity_times_mean_free_path_along_best_axis_1e-16_ohm_m2": 31.2, "resistivity_times_mean_free_path_along_worst_axis_1e-16_ohm_m2": 163}, "ground_state": {"method": "r²SCAN", "program": "dft", "energy_above_hull_meV_per_atom": 81, "magnetic_order": "antiferromagnetic"}, "notes_on_the_results": {"notes": ["The plasma frequency is 2.14 eV along b, 1.65 at 15° from the normal to the ab plane and 0.91 at 15° from a, with a root mean square of 1.65. On their own k-mesh, these sums have 0.27 states per eV and atom at the Fermi level.", "The resistivity times λ is 31.2 × 10⁻¹⁶ Ω m² along b, 52.7 at 12° from the normal to the ab plane and 163 at 12° from a, with a harmonic mean of 52.4."]}, "run_times": {"this_property": ["r²SCAN single point with band energies, 12 runs (14 atoms, 7×7×7 k-mesh, spin-polarised): from 60 s (bands at 616 k-points) to 2.9 min (bands at 320 k-points) on 16 vCPUs, summing to 23 min.", "BoltzTraP2, band interpolation and Boltzmann transport, 4 runs (14 atoms, 10 bands): from 5 s (172 irreducible k-points) to 61 s (3,080 irreducible k-points) on 4 vCPUs (AMD EPYC), summing to 80 s.", "Together these used 6.3 vCPU-hours."]}}